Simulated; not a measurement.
{"formula": "Ba3CuAu3", "space_group": "Imm2", "property": "orbital make-up of the electronic states", "method": {"name": "r²SCAN, with Löwdin's projections of the states", "program": "our DFT code", "known_error": "In our tests on 61 crystals, our DFT code and VASP agreed within 0.05 eV on a centre and 1 point on a share nine times in ten, but another choice of orbitals often changes a share by 10 to 60% of itself, and typically moves a centre by 0.1 eV, or by 0.3 for an early metal's d and 0.7 for a metal's p."}, "notes": ["Our DFT code projects the states on free atoms' orbitals, made orthogonal by Löwdin's method, and our own script averages over energy, so counts and shares are approximate.", "A shell's centre is the mean energy of the middle 80% of its filled states, over all its element's atoms, and its marks are the means around their 10% and 90% points. Its count includes its share of the bonds, so a formally empty shell has one too.", "Energies are from the Fermi level, and states are counted down to −12 eV, or −17 for Ba 5p. A shell may have gaps between its marks, so its centre is a mean and needn't be a level. Weight in a distant band can pull a mark far out, and the centre too.", "Densities of states are of both spins, and are converged to about 5%, except beside narrow peaks and in dips. Those at the Fermi level are averaged over about 0.1 eV, so beside a steep edge they take in its tail.", "The rest of the states lies in shells that aren't named, such as most elements' outer s, or in no orbital, as between the atoms. Most metals' empty p shells aren't projected on, so their neighbours' counts and shares take in part of that weight.", "The empty d shell of Ba is projected on for the shares, and not for the counts.", "The d shell of Ba is wide enough to take in part of the neighbours' states, so its weight at the Fermi level can be too high.", "These states are calculated without spin–orbit coupling, which would split Au 5d and Ba 5p."], "structure": {"cell": {"a": 4.474, "b": 4.67, "c": 20.736}, "sites": [["Ba", "2a", 0, 0, 0], ["Ba", "2a", 0, 0, 0.3608], ["Ba", "2b", 0, 0.5, 0.1807], ["Cu", "2b", 0, 0.5, 0.6135], ["Au", "2a", 0, 0, 0.5493], ["Au", "2a", 0, 0, 0.827], ["Au", "2b", 0, 0.5, 0.7378]], "relaxed_in": "r²SCAN", "starting_structure": "a calculated one from the Alexandria database"}, "values": {"filled_shells": {"Ba 5p": {"electrons_per_atom": 6.0, "centre_eV": -14.19, "lower_mark_eV": -14.4, "upper_mark_eV": -14.0}, "Cu 3d": {"electrons_per_atom": 9.9, "centre_eV": -2.62, "lower_mark_eV": -3.7, "upper_mark_eV": -2.2}, "Au 5d": {"electrons_per_atom": 9.8, "centre_eV": -4.62, "lower_mark_eV": -5.3, "upper_mark_eV": -3.8}}, "states_at_the_fermi_level_per_eV_per_atom": 0.65, "mean_states_per_eV_per_atom_in_ranges_from_the_fermi_level": {"−1.5 to 0 eV": 0.35, "−0.3 to 0 eV": 0.5, "0 to 0.3 eV": 0.61, "0 to 1.5 eV": 0.93}, "shares_at_the_fermi_level_percent": {"Ba 5d": 58, "Au 5d": 3, "Cu 3d": 1, "the rest": 38}, "states_at_the_fermi_level_per_eV_per_atom_of_its_element": {"Ba 5d": 0.88, "Cu 3d": 0.062, "Au 5d": 0.044}}, "ground_state": {"method": "r²SCAN", "program": "our DFT code", "energy_above_hull_meV_per_atom": 48, "magnetic_order": "none"}, "notes_on_the_results": {"notes": ["Within 1.5 eV of the Fermi level the density of states, per eV and atom and averaged over about 0.1 eV, is highest (1.65) at +1.30 eV. Within 1.5 eV of the Fermi level it is lowest (0.17) at the lower end of that range."]}, "run_times": {"this_property": ["Our DFT code, r²SCAN single point with density of states, 2 runs (7 atoms, 8×8×8 k-mesh, 15×15×15 k-mesh for the density of states): 76 to 87 s each on 16 vCPUs (AMD EPYC).", "Of these, the runs added for the analysis of the shells (methods run: r²SCAN) used 20 vCPU-minutes.", "Of these, the runs added for the analysis of the Fermi level (methods run: r²SCAN) used 23 vCPU-minutes.", "A calculation may also rest on runs that weren't added for it."]}}